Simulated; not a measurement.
{"formula": "SrZrO3", "space_group": "Pnma", "property": "relaxed structure and ground state", "method": {"name": "LAK", "program": "VASP 6.6.1", "in_general": "The crystal is relaxed with density functional theory in VASP, a plane-wave PAW code, using LAK, a meta-GGA functional, with spin. DFT starts from a learned potential's guess (PET-MAD or PET-OMat) where that lies near the starting structure, and from the starting structure too where the guess goes far. A few collinear magnetic orders are tried wherever a moment survives, and the relaxation keeps the starting symmetry unless such an order lowers it. All this is at 0 K, for perfectly ordered crystals, without zero-point energy, spin–orbit coupling, a Hubbard U or long-range dispersion forces. VASP gives the energies, forces and stresses, and our own optimiser moves the atoms and the cell, with the stress corrected for the finite cutoff."}, "values": {"volume_Å3_per_atom": 14.21, "density_g_per_cm3": 5.3, "formation_energy_eV_per_atom": -3.595, "band_gap_eV": 4.33, "least_direct_gap_eV": 4.33, "magnetic_order": "none"}, "structure": {"cell": {"a": 5.887, "b": 8.271, "c": 5.839}, "sites": [["Sr", "4c", 0.0311, 0.25, 0.4933], ["Zr", "4a", 0, 0, 0], ["O", "4c", 0.4816, 0.25, 0.5736], ["O", "8d", 0.215, 0.5388, 0.7148]], "relaxed_in": "LAK", "starting_structure": "a measured one from the Crystallography Open Database", "before_relaxation": {"space_group": "Pnma", "cell": {"a": 5.811, "b": 8.196, "c": 5.791}, "sites": [["Sr", "4c", 0.0242, 0.25, 0.496], ["Zr", "4a", 0, 0, 0], ["O", "4c", 0.488, 0.25, 0.589], ["O", "8d", 0.208, 0.525, 0.7197]]}}, "measured": ["Measured at an unlisted temperature: a = 5.811 Å, b = 8.196 Å and c = 5.791 Å (Cavalcante et al., Solid State Sciences 9, 1020, 2007; COD 1528398). The relaxed volume is 3.1% larger. In the measured cell, the relaxed fractional coordinates put every atom within 0.13 Å of its measured place."], "notes_on_the_results": {"notes": ["Relaxed SrZrO₃: space group Pnma, 20 atoms in the primitive cell, 14.21 Å³ per atom, 5.30 g/cm³", "Neighbours: Sr has 10 O at 2.55 to 3.32 Å [2 more O at 3.47 Å]. Zr has 6 O (2 at 2.11 and 4 at 2.12 Å) [ZrO₆ octahedron]. O1 has 2 Zr at 2.11 Å (156° apart) and 4 Sr (2 at 2.55 to 2.69 and 2 at 3.27 to 3.32 Å). O2 has 2 Zr at 2.12 Å (156° apart) and 3 Sr (1 at 2.57, 1 at 2.82 and 1 at 2.92 Å). The shortest Sr–Zr distance is 3.45 Å.", "Formation energy: −3.595 eV per atom, from fcc Sr (space group Fm-3m), hcp Zr (space group P6_3/mmc) and O₂ molecules.", "Magnetism: no moments survive from a start with parallel spins.", "Band gap (LAK): 4.33 eV, direct, at Γ. The valence bands are as high at the zone-boundary point k = (0.5, 0, 0.5), to within 0.01 eV. Here k is in the reciprocal axes of the conventional cell."]}, "run_times": {"this_calculation": ["VASP, LAK single point, 2 runs (20 atoms): 5.4 min (24 k-points, spin-polarised, light settings) and 6.2 min (72 k-points) on 4 vCPUs (Intel Xeon).", "The learned potential PET-OMat, finite-difference Hessian to precondition DFT's relaxation (20 atoms): 14 s on 4 vCPUs (Intel Xeon).", "VASP, LAK relaxation (20 atoms, 24 k-points, 3 steps): 4.4 min on 16 vCPUs (AMD EPYC).", "VASP, LAK single point with band energies (20 atoms, 36 k-points, bands at 105 k-points): 11 min on 16 vCPUs (AMD EPYC).", "Together these used 4.8 vCPU-hours."]}}